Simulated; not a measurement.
{"formula": "Y2Mg3Ag2", "space_group": "C2/m", "property": "optical response and colour of a metal", "method": {"name": "r²SCAN", "program": "dft", "known_error": "In our tests on 21 metals, its reflectance near 633 nm missed the measured one by 4 percentage points in the median, but by 19 to 28 in copper, TiN and AuAl₂, and in an earlier test by 38 in VN."}, "notes": ["The spectrum is that of independent particles, without local fields or spin–orbit coupling. The free electrons' damping isn't calculated, but taken as 0.1 eV. The transitions between bands are smeared by 0.1 eV, and their lifetimes, which would smooth peaks and dips, are left out.", "A reflectance is a flat surface's at normal incidence, and the colour is that of its mirror reflection in daylight. They and ε are means over polarisations. The film is free-standing and has that mean ε, and the sunlight is AM1.5G. The sphere is far smaller than the wavelength, and a value for a range is a mean over photon energy.", "r²SCAN puts the filled d bands of Ag too high, so any transitions from them begin too low, in a true metal by some tenths of an eV.", "The lowest plasmon is taken as the first energy at which ε₁ rises through zero with an ε₂ under 2, or under 5 if that zero is sharp. The strongest peak of energy loss can lie far higher. Over 8 eV ε₁ often grazes zero, so the plasmon can be many eV wide, and another zero could have counted. Its energy hasn't been tested against measurement."], "values": {"unscreened_plasma_energy_of_free_electrons_eV": 3.98, "least_unscreened_plasma_energy_over_polarisations_eV": 2.85, "polarisation_of_plasmon_and_onset": "in the direction in which the crystal conducts best", "lowest_plasmon_eV": 11.03, "interband_onset_eV": null, "reflectance_percent": {"450 nm": 55, "550 nm": 63, "633 nm": 63, "650 nm": 64}, "permittivity_at_633_nm": {"ε1": -9.2, "ε2": 15}, "interband_ε2": {"0.5 eV": 73, "0.75 eV": 50, "1 eV": 42, "1.25 eV": 28, "1.5 eV": 24, "2 eV": 15, "3 eV": 7.0, "5 eV": 5.2}, "plasmonic_quality_−ε1/ε2_at_633_nm": 0.61, "colour_CIELAB": {"L*": 83, "a*": -1, "b*": 6, "C*": 6}, "sunlight_absorbed_by_an_opaque_piece_percent": 34, "daylight_through_a_10_nm_film_percent": 32, "width_of_hyperbolic_range_eV": 0.0, "absorption_of_a_small_sphere_in_water_um2_per_um3": {"400 to 700 nm": 25, "700 to 1350 nm": 5.0}, "mean_interband_ε2_from_800_to_2500_nm": 41}, "structure": {"cell": {"a": 10.185, "b": 4.632, "c": 7.475, "beta": 112.27}, "sites": [["Y", "4i", 0.363, 0, 0.2176], ["Mg", "2a", 0, 0, 0], ["Mg", "4i", 0.1298, 0, 0.4383], ["Ag", "4i", 0.3461, 0, 0.7982]], "relaxed_in": "r²SCAN", "starting_structure": "a calculated one from the Alexandria database"}, "ground_state": {"method": "r²SCAN", "program": "dft", "energy_above_hull_meV_per_atom": 11, "magnetic_order": "none"}, "notes_on_the_results": {"notes": ["The free electrons' plasma energy is 3.98 eV (5.0 along b, 3.7 at 33° from c and 2.9 at 11° from a). The plasmon is given for light polarised in the direction in which the crystal conducts best. That polarisation's ε₁ first rises through zero at 2.84 eV, but with an ε₂ of 6.5 that is too damped to count as a plasmon. The lowest zero that is sharp, or has little loss, is the plasmon at 11.03 eV.", "Up to 8 eV, the mean ε₂ of the transitions between bands has a local peak of 6.1 at 4.2 eV. For light polarised in the direction in which the crystal conducts best, the ε₂ of the transitions between bands is already over 1 at 0.3 eV, the lowest energy that is looked at, so no onset is given. A clear window, in which it stays under 1 just above the plasmon, is looked for only where the plasmon lies under 5 eV.", "At 633 nm, depending on the polarisation, the reflectance runs from 58 to 66%, a contrast of 9 points by the unrounded values.", "Between 0.5 and 5 eV, a small sphere of it in water absorbs with its most prominent peak at 3.64 eV, where its cross-section for each volume is 83 μm² per μm³ and ε is −4.1 + 3.4i for the polarisation that absorbs most. The sphere's plasmon needs ε₁ near −3.5 and a small ε₂.", "From 3.50 eV to 4.34 eV, ε₁ is negative for one polarisation and positive for another, and that is the widest of several such stretches. But to count as hyperbolic it has to be larger in size than ε₂ in both, and no such range is 0.05 eV wide. Within that stretch it comes nearest at 3.76 eV, where ε is −3.3 + 3.3i at 6° from a and 2.2 + 6.9i along b."]}, "run_times": {"this_property": ["r²SCAN single point with independent-particle optics (7 atoms, 400 k-points, 200-point k-mesh for the optics, 104 bands, k·p interpolation between the k-points): 77 s on 4 vCPUs (AMD EPYC)."]}}